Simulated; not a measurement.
{"material": "A free film of polar orthorhombic (Pca2₁) HfO2 with (001) faces, 6 layers of cations thick, in a 1×2 cell, at its crystal's own lattice, with 2 × (OH⁻ added on the polarisation's positive face and H⁺ added on its negative one) in the cell, doped with 1 × (1 N for O and 1 F for O) in the cell", "series": ["A free film of polar orthorhombic (Pca2₁) HfO2 with (001) faces, 6 layers of cations thick, in a 1×2 cell, at its crystal's own lattice, with 2 × (OH⁻ added on the polarisation's positive face and H⁺ added on its negative one) in the cell, doped with 1 × (a dopant's neutral group) in the cell. What changes is the dopant.", "A free film of HfO2, 6 layers of cations thick, with 4 in each, at its crystal's own lattice, doped with 1 × (1 N for O and 1 F for O) in the cell. What changes is the phase and its face.", "A free film of a compound in the phase polar orthorhombic (Pca2₁) with (001) faces, 6 layers of cations thick, in a 1×2 cell, at its crystal's own lattice, with 2 × (OH⁻ added on the polarisation's positive face and H⁺ added on its negative one) in the cell, doped with 1 × (1 N for O and 1 F for O) in the cell. What changes is the compound."], "method": "Plane-wave PAW DFT in VASP 6.6.1, with static nuclei and a 600 eV cutoff, on a neutral periodic film of Hf24O48H4FN with 14 Å of vacuum and a dipole correction. It was cut from the crystal's r²SCAN+rVV10 structure (indexed on a cell of 5.225, 5.015 and 5.038 Å at 90.0°, 90.0° and 90.0°), with a face of 5.015 × 10.449 Å at 90.0°. Energies are on a 2×1 k-mesh that is shifted off Γ. Levels are on a 2×1 one with Γ, which can miss a band's edge, and so are HSE06's energies, as differences from r²SCAN+rVV10's. One-shot HSE06 is HSE06's energy and levels on r²SCAN+rVV10's orbitals, without self-consistency. There is no vibrational energy, substrate or electrode. The cell has 24 cation sites, 4 in each layer, so the dopants aren't dilute. At each depth the learned potential PET-MAD, with an electrostatic term of ours, searched their sites and surroundings, from the undoped film's r²SCAN+rVV10 structure. The dopants stay in the named layers of cations, or for an anion beside them, and anything that only balances their charge may lie about a layer further. The middle is only 2 layers under a face's, so it isn't the bulk. It is both central layers, which dopants may share, so the sign of the vacuum's step there can depend on which the search took. The faces' water and hydroxyls start as in the undoped film. Their protons may move, and their O may be replaced or taken, but they weren't otherwise searched again. A vacancy is the undoped film's site that ends empty, so one at an adsorbed water's or hydroxyl's place means that this has filled the vacancy in the lattice. r²SCAN+rVV10 relaxed the lowest few, with every atom free and steps from PET-MAD, and the other functionals' values are single points on the lowest that keeps the phase, or failing that the lowest. For the solution energy the undoped film takes up 1 HF and 1 NH3 and gives off 2 H2O, with molecules as free ones at 0 K. By our own mark, a doped film keeps its phase if the bonds of the half of its cations that lie furthest from the dopants are, as vectors, within 0.16 Å of the undoped film's on average.", "known_errors": ["r²SCAN+rVV10's segregation energies, against 4 estimated from annealed surfaces (Y in ZrO2 and Al2O3, Ca in MgO and Mg in Al2O3): 143% off on average (our mark is 50%), and 3 are too large in size; 4 of 4 have the right sign. This missed our marks. Their trends across dopants, and the solution energies, are unchecked.", "The crystals' ionisation energies in HSE06, one-shot or self-consistent, against 9 from photoemission on oxides and GaN: 7% off on average (our mark is 10%), and 3 are too large in size; the changes between them are 71% off (mark 50%), and 24 of 27 go the right way. This missed our marks.", "A search with twice the effort, from another seed, found a lower form, by over 0.05 eV a cell, in 3 of 35 of the dopants' depths that keep their phase. The largest gain was 1.05 eV a cell, or 70% of their mean solution energy.", "With hydrogen on the faces, the levels depend on which of several nearly tied arrangements is lowest. In 33 of our first 94 watered films with several forms, those within 0.1 eV of each other differed by over 0.5 eV in the vacuum's step, and by up to 1.9 eV, or 30% of an ionisation energy.", "In PBEsol, Quantum ESPRESSO's energies for each area differ from VASP's by 1.1% on average, in 82 of our bare films.", "On average over the 348 of our bare HfO2 films that had both, one-shot HSE06 differs from self-consistent HSE06 by 0.3% in the energy for each area, +0.05 eV (+0.6%) in the ionisation energy and +0.13 eV (+2.5%) in the gap.", "Another code, our DFT code, with its own PAW files, puts the polar, antipolar and tetragonal crystals' r²SCAN+rVV10 energies over the monoclinic's within 2.1 meV per cation of VASP's, and within 3.5%.", "A dopant's own empty level may be further off. One-shot gaps are wider than self-consistent ones by 10% in TiO2, 32% in CeO2, and within 5% of them in our other compounds that had both.", "A doped film often has several nearly tied forms, and which is lowest can change the vacuum's step by 1 eV, or as much as its whole size."], "doubts": ["Some of these results are doubtful; see the notes after them."], "thickness_at_the_crystal's_density_nm": 1.51, "the_polarisation's_positive_face": "bottom", "segregation_energy_eV_per_N": {"about": "The film's energy with the dopants there, over that with them in its middle.", "in the top layer": {"r²SCAN+rVV10": -1.72, "r²SCAN": -1.686, "PBEsol": -1.643, "LDA": -1.682, "one-shot HSE06": -1.615, "methods_agree_on_the_sign": "yes"}, "in the bottom layer": {"r²SCAN+rVV10": -1.656, "r²SCAN": -1.616, "PBEsol": -1.481, "LDA": -1.495, "one-shot HSE06": -1.535, "methods_agree_on_the_sign": "yes"}}, "about_the_edges": "Against the vacuum beside each face. The film's own edges are its last filled and first empty levels, wherever in the film they lie.", "the_undoped_film's_own_edges_eV": {"r²SCAN+rVV10": {"top": {"ionisation_energy": 5.83, "electron_affinity": 1.64}, "bottom": {"ionisation_energy": 6.91, "electron_affinity": 2.72}, "gap": 4.19}, "one-shot HSE06": {"top": {"ionisation_energy": 6.58, "electron_affinity": 1.32}, "bottom": {"ionisation_energy": 7.66, "electron_affinity": 2.4}, "gap": 5.26}}, "about_the_sites": "Coordinations are Hoppe's effective ones, with their weighted bond lengths, and charges are Bader's.", "with_the_dopants": {"in the top layer": {"search": "PET-MAD relaxed 949 starts, of which 1 left the phase, and r²SCAN+rVV10 relaxed 6. Of PET-MAD's starts, 1 came from the forms that like dopants or hosts take. The others ended +0.04, +0.14, +0.78, +0.78 and +0.78 eV from this one.", "r²SCAN+rVV10_change_in_the_bonds_far_from_them_A": 0.0, "that_change_in_each_layer_from_the_top_A": [0.08, 0.03, 0.01, 0.0, 0.0, 0.0], "solution_energy_eV_per_N": {"r²SCAN+rVV10": 0.117, "r²SCAN": 0.108, "PBEsol": 0.048, "LDA": 0.08, "one-shot HSE06": 0.041, "methods_agree_on_the_sign": "yes"}, "change_from_the_undoped_film_in_the_top's_vacuum_over_the_bottom's_eV": {"r²SCAN+rVV10": 0.95, "r²SCAN": 0.96, "PBEsol": 0.94, "LDA": 0.96}, "the_film's_own_edges_eV": {"r²SCAN+rVV10": {"top": {"ionisation_energy": 6.79, "electron_affinity": 2.34}, "bottom": {"ionisation_energy": 6.91, "electron_affinity": 2.46}, "gap": 4.45}, "one-shot HSE06": {"top": {"ionisation_energy": 7.53, "electron_affinity": 1.96}, "bottom": {"ionisation_energy": 7.66, "electron_affinity": 2.09}, "gap": 5.57}}, "r²SCAN+rVV10_sites": [{"what": "N", "depth_under_the_top_layer_A": -1.36, "as": "1 NH2 on 2 cations at 2.29 Å, -0.63 e"}, {"what": "F", "depth_under_the_top_layer_A": -1.27, "distances_to_those_before_A": [4.51], "as": "1 F on 1 cation at 2.01 Å, -0.77 e"}]}, "in the middle": {"search": "PET-MAD relaxed 675 starts, of which 8 left the phase, and r²SCAN+rVV10 relaxed 3. Of PET-MAD's starts, 1 came from the forms that like dopants or hosts take. The others ended +0.00 and +0.11 eV from this one.", "r²SCAN+rVV10_change_in_the_bonds_far_from_them_A": 0.03, "that_change_in_each_layer_from_the_top_A": [0.01, 0.02, 0.05, 0.12, 0.08, 0.05], "solution_energy_eV_per_N": {"r²SCAN+rVV10": 1.838, "r²SCAN": 1.793, "PBEsol": 1.691, "LDA": 1.762, "one-shot HSE06": 1.656, "methods_agree_on_the_sign": "yes"}, "change_from_the_undoped_film_in_the_top's_vacuum_over_the_bottom's_eV": {"r²SCAN+rVV10": 0.28, "r²SCAN": 0.28, "PBEsol": 0.25, "LDA": 0.24}, "the_film's_own_edges_eV": {"r²SCAN+rVV10": {"top": {"ionisation_energy": 5.35, "electron_affinity": 1.65}, "bottom": {"ionisation_energy": 6.15, "electron_affinity": 2.46}, "gap": 3.7}, "one-shot HSE06": {"top": {"ionisation_energy": 5.97, "electron_affinity": 1.33}, "bottom": {"ionisation_energy": 6.78, "electron_affinity": 2.13}, "gap": 4.65}}, "r²SCAN+rVV10_sites": [{"what": "F", "depth_under_the_top_layer_A": 8.2, "as": "1 F on 3 cations at 2.28 Å, -0.81 e"}, {"what": "N", "depth_under_the_top_layer_A": 6.36, "distances_to_those_before_A": [3.28], "as": "1 N on 4 cations at 2.12 Å, -1.67 e"}]}, "in the bottom layer": {"search": "PET-MAD relaxed 947 starts, of which 0 left the phase, and r²SCAN+rVV10 relaxed 5. Of PET-MAD's starts, 1 came from the forms that like dopants or hosts take. The others ended +0.51, +1.15, +1.15 and +1.26 eV from this one.", "r²SCAN+rVV10_change_in_the_bonds_far_from_them_A": 0.0, "that_change_in_each_layer_from_the_top_A": [0.0, 0.0, 0.0, 0.01, 0.03, 0.07], "solution_energy_eV_per_N": {"r²SCAN+rVV10": 0.181, "r²SCAN": 0.178, "PBEsol": 0.21, "LDA": 0.266, "one-shot HSE06": 0.121, "methods_agree_on_the_sign": "yes"}, "change_from_the_undoped_film_in_the_top's_vacuum_over_the_bottom's_eV": {"r²SCAN+rVV10": 0.57, "r²SCAN": 0.56, "PBEsol": 0.55, "LDA": 0.56}, "the_film's_own_edges_eV": {"r²SCAN+rVV10": {"top": {"ionisation_energy": 5.87, "electron_affinity": 1.64}, "bottom": {"ionisation_energy": 6.39, "electron_affinity": 2.16}, "gap": 4.23}, "one-shot HSE06": {"top": {"ionisation_energy": 6.6, "electron_affinity": 1.32}, "bottom": {"ionisation_energy": 7.11, "electron_affinity": 1.83}, "gap": 5.28}}, "r²SCAN+rVV10_sites": [{"what": "F", "depth_under_the_top_layer_A": 13.85, "as": "1 F on 2 cations at 2.18 Å, -0.77 e"}, {"what": "N", "depth_under_the_top_layer_A": 13.98, "distances_to_those_before_A": [2.93], "as": "1 NH2 on 2 cations at 2.27 Å, -0.60 e"}]}}, "r²SCAN+rVV10_structure_with_the_dopants_in_the_top_layer": {"cell_A": [[5.015, 0.0, 0.0], [0.0, 10.449, 0.0], [0.0, 0.0, 30.5]], "fractional_positions": {"H": "0.5141 0.1463 0.7702; 0.2913 0.0468 0.7515; 0.6884 0.4553 0.2423; 0.3017 0.1839 0.2298", "N": "0.4396 0.1083 0.7420", "F": "0.4314 0.6765 0.7390", "O": "0.9874 0.9129 0.7383; 0.5065 0.3852 0.7345; 0.9076 0.6723 0.6814; 0.9396 0.1686 0.6793; 0.0510 0.4209 0.6768; 0.4845 0.8710 0.6666; 0.9778 0.9041 0.6554; 0.4513 0.6098 0.6553; 0.4605 0.1169 0.6542; 0.5391 0.3633 0.6524; 0.9228 0.5699 0.5952; 0.0798 0.3142 0.5926; 0.9417 0.0695 0.5892; 0.0769 0.8087 0.5866; 0.5560 0.8819 0.5767; 0.4668 0.6327 0.5728; 0.5497 0.3802 0.5725; 0.4678 0.1305 0.5719; 0.0881 0.4380 0.5126; 0.9292 0.1849 0.5098; 0.0895 0.9356 0.5092; 0.9414 0.6817 0.5079; 0.5516 0.3683 0.4907; 0.5593 0.8677 0.4901; 0.4647 0.1170 0.4900; 0.4735 0.6181 0.4894; 0.0878 0.3130 0.4320; 0.9285 0.0612 0.4286; 0.1015 0.8086 0.4284; 0.9256 0.5603 0.4278; 0.5437 0.3815 0.4089; 0.4604 0.1281 0.4082; 0.4658 0.6302 0.4057; 0.5640 0.8794 0.4051; 0.8979 0.2012 0.3537; 0.0940 0.9369 0.3512; 0.9367 0.6881 0.3496; 0.0815 0.4422 0.3494; 0.4321 0.1274 0.3274; 0.5343 0.3694 0.3270; 0.5515 0.8753 0.3194; 0.4706 0.6217 0.3188; 0.8697 0.0571 0.2846; 0.0564 0.3068 0.2713; 0.1180 0.8224 0.2669; 0.9271 0.5717 0.2644; 0.5365 0.3961 0.2439; 0.4263 0.1230 0.2423", "Hf": "0.1864 0.7866 0.7027; 0.7444 0.0112 0.6970; 0.2972 0.2655 0.6952; 0.6958 0.5010 0.6942; 0.7457 0.7398 0.6191; 0.2681 0.4857 0.6123; 0.2649 0.9783 0.6123; 0.7379 0.2296 0.6119; 0.7371 0.5182 0.5320; 0.2753 0.2651 0.5308; 0.7426 0.0150 0.5305; 0.2789 0.7644 0.5300; 0.2711 0.4846 0.4503; 0.7366 0.2302 0.4489; 0.7506 0.7325 0.4479; 0.2759 0.9812 0.4478; 0.2615 0.2667 0.3698; 0.7220 0.5123 0.3668; 0.3003 0.7698 0.3651; 0.7382 0.0241 0.3638; 0.8053 0.7349 0.2911; 0.2343 0.9952 0.2876; 0.2356 0.4683 0.2863; 0.7013 0.2339 0.2847"}}, "notes_on_the_results": {"doubts": ["With the host's own atoms put back, the film with the dopants in the bottom layer relaxes in PET-MAD to 0.65 eV over the undoped film, so its values probably include a lasting rearrangement of the host or its protons."]}, "run_times": ["a crystal's r²SCAN+rVV10 relaxation in VASP, with steps from PET-MAD (12 atoms): 430 s on 8 vCPUs (AMD EPYC).", "a search of the faces with the learned potential PET-MAD, 4 runs (36 to 78 atoms): 380 to 760 s each on 16 vCPUs (AMD EPYC, Intel Xeon).", "a film's r²SCAN+rVV10 relaxation in VASP, with steps from PET-MAD, 18 runs (78 atoms): 820 to 2,240 s each on 16 vCPUs (AMD EPYC, Intel Xeon).", "a search of the dopants' sites with the learned potential PET-MAD, 16 runs (78 atoms): 205 to 476 s each on 32 vCPUs (AMD EPYC, Intel Xeon).", "a search of the dopants' sites with the learned potential PET-MAD, 3 runs (78 atoms): 21 to 41 s each on 8 vCPUs (AMD EPYC, Intel Xeon).", "a film's single points in VASP, in r²SCAN+rVV10, r²SCAN, PBEsol and the LDA, with Bader's charges by critic2, 4 runs (78 atoms): 1,328 to 1,929 s each on 16 vCPUs (AMD EPYC, Intel Xeon).", "a film's one-shot HSE06 single point in VASP, after one in r²SCAN+rVV10, 4 runs (78 atoms): 570 to 1,357 s each on 32 vCPUs (AMD EPYC, Intel Xeon).", "a crystal's single points in VASP, in r²SCAN+rVV10, r²SCAN, PBEsol and the LDA, with Bader's charges by critic2 (24 atoms): 327 s on 8 vCPUs (AMD EPYC).", "a crystal's one-shot HSE06 single point in VASP, after one in r²SCAN+rVV10 (24 atoms): 200 s on 8 vCPUs (AMD EPYC).", "a molecule's r²SCAN+rVV10 relaxation in VASP, and its single points in the other functionals, 3 runs (2 to 4 atoms): 344 to 496 s each on 16 vCPUs (AMD EPYC, Intel Xeon)."]}